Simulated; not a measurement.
{"formula": "BaTe", "space_group": "Fm-3m", "property": "the band gap in LAK, TASK, mTASK or HLE17, semilocal stand-ins for a hybrid", "method": {"name": "a meta-GGA made for gaps, starting from the crystal as relaxed in r²SCAN+rVV10", "program": "VASP 6.6.1", "settings": {"functional": "TASK"}, "run_in": "TASK", "in_general": "Each meta-GGA is self-consistent on the ground state's structure and magnetic order, without spin–orbit coupling. In our tests against measured gaps, mean errors for s–p semiconductors and wide-gap insulators were: TASK +0.1 and −0.5 eV, mTASK +0.4 and +0.5, LAK −0.2 and −2.4, HLE17 −0.3 and −1.7, and r²SCAN −0.6 and −2.5. All were low for oxides with empty d shells, and TASK averaged −0.7 in oxides and fluorides. VASP gives the levels, and our own scripts find the band edges. Any check in GPAW calls Libxc through a wrapper of our own for LAK and HLE17, and makes some of its PAW files afresh."}, "values": {"band_gap_in_TASK_in_eV": 3.01, "excess_of_the_least_direct_gap_over_the_band_gap_in_TASK_in_eV": 0.35}, "structure": {"cell": {"a": 7.016}, "sites": [["Ba", "4a", 0, 0, 0], ["Te", "4b", 0.5, 0.5, 0.5]], "relaxed_in": "r²SCAN+rVV10", "starting_structure": "a measured one from the Crystallography Open Database"}, "notes_on_the_results": {"notes": ["Band gap in TASK, by VASP, on the structure that r²SCAN+rVV10 gave: 3.01 eV, indirect, from Γ to X. The least direct gap is 3.36 eV, at X.", "Band gap in r²SCAN+rVV10 itself, by our DFT code in the ground state: 1.91 eV, indirect, from Γ to X."]}, "run_times": {"this_calculation": ["VASP, TASK ground state and band-edge search (2 atoms, 5×5×5 k-mesh): 40 s on 16 vCPUs (Intel Xeon)."]}}